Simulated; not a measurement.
{"formula": "V2Ru5SiB2", "space_group": "P4/mbm", "property": "magnetocrystalline anisotropy and orbital moments", "method": {"name": "r²SCAN with spin–orbit coupling, in the projected form, by second variation, summed by tetrahedra, without the spins' canting", "program": "dft", "known_error": "On 20 ferromagnetic metals in our tests, given their measured structures and orders, it had the measured easy direction for 16 and the anisotropy constant within a factor of two for 10, but another order can reverse its sign. r²SCAN has no unique form for spins that can tilt. On 60 random magnets with small cells, in the DFT code but with smearing, older PAW data and coarser k-meshes, the spin–orbit part in its multicollinear form, which we trust less, differed from the projected form's by a median of 21%, and had the other sign for 6."}, "notes": ["The anisotropy is for 0 K, and includes the dipolar energy. We haven't tested the orbital moments against measurements.", "An element's sites are numbered as they come in the structure.", "The remaining notes are on the crystal's structure and ground state.", "r²SCAN can give a metal moments that are too large, or that the real one lacks, and can choose the wrong order."], "caution": "Some of these results are doubtful; see the notes after them.", "structure": {"cell": {"a": 9.068, "c": 2.882}, "sites": [["V", "4g", 0.1764, 0.6764, 0], ["Ru", "2c", 0, 0.5, 0.5], ["Ru", "8j", 0.0707, 0.2093, 0.5], ["Si", "2a", 0, 0, 0], ["B", "4g", 0.3743, 0.8743, 0]], "relaxed_in": "r²SCAN", "starting_structure": "a calculated one from the Alexandria database"}, "values": {"anisotropy_constant_MJ_per_m3": -0.03, "anisotropy_energy_meV_per_magnetic_atom": -0.011, "easy_plane_at_right_angles_to": "c", "direction_is_clear_of_the_k_point_error": false, "spin_magnetisation_T": 0.09, "orbital_moments_μB": {"spins along c": {"V": -0.011, "Ru1": 0.008, "Ru2": 0.009}, "spins along a": {"V": -0.007, "Ru1": 0.005, "Ru2": 0.005}}}, "ground_state": {"method": "r²SCAN", "program": "dft", "energy_above_hull_meV_per_atom": 0, "magnetic_order": "ferromagnetic", "kind_of_order_is_decided_in_this_method": false}, "notes_on_the_results": {"notes": ["Spin–orbit coupling is added to the collinear state by second variation. In r²SCAN the spin moments within atomic spheres are V 0.75, Ru1 −0.09, Ru2 −0.12 μB.", "The spins come out lying in the plane at right angles to c. Along c they cost 0.0110 meV per magnetic atom more, so K = −0.0299 MJ/m³, to within about 0.0374 from the k-points and how they are summed. K is too near its error, so which direction is easier isn't settled.", "In meV per magnetic atom, the energy along a less that along c is made of −0.044 from spin–orbit coupling in second variation with smearing, +0.028 from removing the smearing and +0.005 from the dipolar fields between the atoms (without a sample's shape). Half the change in each element's spin–orbit energy is V +0.021, Ru −0.067, Si +0.000, B +0.000. That splits what two elements cause together equally between them, and would add up to the first part if second order were exact. The shares leave out what removing the smearing adds, so they are at best a rough guide to which element causes the anisotropy.", "Orbital moments are means over a site's atoms, projected on orthogonalised (Löwdin) atomic orbitals, in second variation, and positive where parallel to the atom's spin.", "The anisotropy field 2|K|/M would be 0.81 T, but no field, magnetic hardness or energy product is given as a value, since K's sign isn't settled.", "The dipolar part is summed over the spin density of the run without spin–orbit coupling. It leaves out each atom's field on itself, taking an atom to be all the points that lie nearest to it. With touching spheres as the atoms, it would be +0.0055 meV per magnetic atom, in place of +0.0051.", "In its projected form, r²SCAN sees the spin density only along the direction that is being tested, so a tilt of the spins away from that direction has no exchange field. Symmetry lets the spins cant when they lie along some of these directions. The projected form leaves out the energy of that canting, which can exceed the whole anisotropy, and reverse its sign.", "The finest k-mesh has 1,296 points. The directions' energies are summed on it by tetrahedra, which have no smearing but converge more slowly with the k-mesh. The density, the spin and orbital moments and the elements' shares have a Gaussian smearing of 0.1 eV. The PAW data and the cutoff, of 495 eV, are the defaults of the DFT code.", "The remaining notes are on the crystal's structure and ground state.", "The magnetic order is undecided, since the lowest states are too close to rank with confidence."]}, "run_times": {"this_property": ["r²SCAN single point (20 atoms, 162 k-points, spin-polarised): 16 s on 8 vCPUs (Intel Xeon).", "NumPy and SciPy, dipolar sum over the spin density: 8 s on 8 vCPUs (Intel Xeon).", "r²SCAN single point with force-theorem magnetic anisotropy, continued from the converged state (20 atoms, 162 k-points, 1,296-point k-mesh for the non-self-consistent bands, spin-polarised): 3.9 min on 8 vCPUs (Intel Xeon).", "Together these used 34 vCPU-minutes."]}}